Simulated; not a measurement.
{"material": "amorphous SiO₂/largely crystalline HfO₂ with an oxide layer of 75% Ba and 25% Yb", "family": "dipole layers between amorphous silica and largely crystalline hafnia", "design": {"dopant": "Yb", "codopant": "Ba", "share": 75}, "added_cations_1e14_per_cm2": {"Ba": 5.44, "Yb": 1.81}, "method": "Learned potentials made this structure. NEP89 quenched the two films, and PET-MAD relaxed them, and then, with every mass set to 25 u, melted the middle of the stack at 5000 K, held it at 3200 K for 4.5 ps, cooled it to 1400 K in 9 ps and then to 100 K, and relaxed it. r²SCAN in VASP at 420 eV (PAW, Γ point, dipole correction) then relaxed it for up to 12 steps, towards 0.12 eV/Å. Atoms tagged 0 stayed where the potentials put them, and those tagged 2 moved as one body. A threshold shift is the vacuum step of a blank, which is the same stack with a layer of HfO₂, less this stack's. The learned potential is poor for open 4f shells, so it melted Lu in place of Yb, and only the DFT relaxation tells the two apart. There Yb is trivalent, with its 4f electrons held in the core, so their levels are left out of the gap. Our DFT code has no PAW file of Eu, Gd or Yb with 4f in the core, so VASP calculated these cells. The undoped ones are our DFT code's.", "check_against_measurements": "This method missed its check: for six elements, differences between mean shifts were 0.32 V off, where 0.25 was allowed and predicting no change gives 0.44. That supports a large change's direction, and not its size. The other quantities are unchecked. No measured shift was compared for Ba. No measured shift was compared for Yb.", "limits": "There is no silicon channel, gate metal or fixed charge, and the layer was put at the interface by hand. The potentials have no explicit long-range electrostatics. PET-MAD's energies favour large dipoles more than r²SCAN's do, so it probably exaggerates differences between layers. The slab's free faces can set its gap. The melt's height is fixed by an assumed volume for each oxide, which the added thickness mostly repeats.", "note": "This is one small glass. Its step scatters from glass to glass by 0.6 to 1.2 V, depending on the layer, so only the mean of many is a prediction. A state's shares are of its weight inside VASP's PAW spheres, and another division would give other shares.", "zero_of_the_shifts": "The blank only adds HfO₂ to HfO₂, which should shift nothing, yet its vacuum step lies 0.26 ± 0.05 V from that of the stack with no layer, for an unknown cause. So the zero of these shifts is unsure by about that much, and those from the blank were mostly more negative than the measured ones.", "threshold_shift_of_all_cells_V": {"mean": -1.179, "standard_error": 0.086, "cells": 127, "mean_from_the_stack_with_no_layer": -0.911}, "r2SCAN": {"vacuum_step_hafnia_less_silica_eV": -1.185, "slab_gap_eV": 3.889, "highest_filled_state_shares": {"O": 0.89, "Si": 0.0, "Hf": 0.11, "Ba": 0.0, "Yb": 0.0}, "lowest_empty_state_shares": {"O": 0.29, "Si": 0.02, "Hf": 0.34, "Ba": 0.1, "Yb": 0.25}, "threshold_shift_V": -0.308, "largest_force_left_eV_per_angstrom": 1.355, "dopants": {"Ba": {"effective_coordination_number": 5.39, "oxygen_bond_angstrom": 2.704, "share_of_its_oxygens_on_Si": 0.55, "share_of_its_oxygens_on_Hf": 0.55}, "Yb": {"effective_coordination_number": 4.86, "oxygen_bond_angstrom": 2.165, "share_of_its_oxygens_on_Si": 0.3, "share_of_its_oxygens_on_Hf": 0.7}}, "Si_O_Si_bridges": 44, "oxygens_on_one_Si": 9, "O_O_bonds": 0}, "HSE06_on_that_structure": {"slab_gap_eV": 4.829}, "structure_from_the_learned_potentials": {"cell_angstrom": [10.5, 10.5, 30.0], "elements": "O Si Si O O Si Si O O Si O O Si O O O O O Si O O O O O O O O O Si O O Si O O O Si Si O O O Si O O O Si O O Si O O Si Si Si O Si O O O O Si O O Si Si Si O Si Si O O O O Hf Hf O Hf Hf O O O Hf Hf O O O O O O O O O O Hf O O O Hf Hf Hf O O O O O O Hf O Hf O O O O O O O O O Hf Hf Hf O O O Hf O O O Hf O O Hf Hf Hf O O Hf O O Hf O O Hf O Hf O Ba Ba Yb O O Yb Ba O Ba O O Ba Ba O O O", "tags": "10001011111010010011000010101010111011110000100001011100011010100010011012111211221212221212222112122111222112121122222121111112121121222211112211111111111111111", "positions_angstrom": [[10.07, 0.206, 10.053], [2.773, 7.508, 6.322], [5.548, 6.995, 7.126], [3.584, 1.217, 8.067], [2.818, 1.708, 10.62], [3.217, 6.475, 8.833], [10.336, 5.058, 10.839], [2.68, 2.607, 13.256], [4.432, 10.192, 10.243], [4.74, 9.856, 11.83], [8.21, 2.544, 9.391], [2.497, 7.604, 7.922], [2.462, 1.398, 12.183], [8.548, 8.969, 6.164], [0.393, 4.509, 6.901], [8.276, 4.876, 13.64], [6.854, 7.806, 7.638], [10.115, 5.268, 9.264], [4.006, 1.156, 9.643], [4.742, 8.356, 12.307], [9.142, 8.653, 8.735], [6.147, 5.694, 6.365], [2.276, 0.732, 5.935], [8.913, 0.657, 7.702], [1.387, 4.688, 11.174], [10.33, 0.14, 5.557], [0.893, 0.995, 12.169], [8.212, 4.478, 7.608], [0.003, 10.152, 11.578], [4.796, 1.503, 5.785], [9.469, 3.757, 11.3], [2.027, 4.667, 6.855], [2.93, 6.596, 10.404], [8.852, 10.298, 12.285], [5.275, 2.116, 9.998], [0.05, 9.358, 9.155], [5.428, 3.712, 9.813], [3.499, 0.169, 12.64], [6.155, 0.031, 12.36], [8.401, 7.49, 13.768], [6.69, 4.342, 7.065], [7.545, 0.778, 5.441], [4.416, 7.71, 6.17], [2.776, 3.269, 6.445], [7.532, 0.474, 11.61], [5.593, 3.934, 8.208], [2.401, 5.958, 5.887], [9.656, 5.201, 7.717], [9.346, 6.672, 7.106], [7.672, 2.066, 11.95], [8.824, 0.057, 6.17], [2.958, 5.159, 11.268], [9.185, 6.157, 13.283], [0.788, 8.815, 10.522], [1.202, 10.078, 6.262], [2.55, 5.073, 8.343], [4.798, 6.534, 8.487], [9.655, 6.268, 11.669], [4.094, 4.332, 10.45], [6.364, 1.635, 6.198], [6.741, 4.212, 10.68], [6.475, 1.238, 7.78], [8.03, 3.2, 10.855], [3.366, 1.736, 6.552], [7.773, 1.135, 8.764], [0.888, 9.844, 7.853], [3.15, 3.393, 14.69], [8.456, 7.984, 7.43], [6.737, 3.186, 5.953], [3.41, 5.492, 12.734], [7.375, 0.18, 10.024], [1.851, 8.677, 5.669], [1.157, 3.03, 20.515], [4.537, 2.124, 24.133], [0.365, 9.25, 12.917], [7.756, 3.276, 20.392], [9.861, 4.49, 18.26], [2.786, 0.976, 24.557], [2.098, 8.71, 18.461], [10.234, 0.201, 15.758], [2.784, 10.041, 23.03], [6.289, 10.04, 23.028], [9.885, 5.611, 16.639], [4.536, 3.377, 22.551], [2.55, 6.374, 17.109], [6.289, 8.667, 24.498], [9.787, 8.666, 24.509], [8.048, 8.629, 22.546], [1.929, 4.402, 15.099], [2.784, 6.228, 24.558], [3.008, 2.225, 20.055], [4.537, 0.652, 22.742], [9.784, 4.786, 23.034], [8.036, 5.905, 22.738], [6.288, 0.975, 24.556], [6.118, 9.838, 20.728], [2.986, 2.362, 17.885], [4.536, 7.374, 24.13], [2.332, 5.8, 19.066], [1.028, 8.628, 22.546], [8.039, 3.379, 22.549], [4.845, 1.648, 17.835], [2.683, 4.728, 20.897], [6.248, 4.658, 20.934], [1.036, 0.656, 22.741], [2.783, 4.788, 23.036], [4.535, 5.902, 22.743], [1.01, 10.114, 19.768], [8.062, 1.555, 19.402], [6.288, 3.416, 24.504], [3.996, 4.28, 18.563], [8.039, 0.655, 22.738], [3.002, 2.212, 15.842], [10.218, 9.586, 18.245], [1.035, 3.377, 22.554], [2.782, 8.668, 24.498], [6.286, 6.227, 24.557], [8.039, 2.122, 24.132], [6.286, 4.789, 23.033], [4.501, 3.63, 20.431], [4.538, 8.627, 22.546], [0.281, 1.477, 19.84], [0.409, 6.164, 19.218], [1.272, 9.638, 16.783], [9.658, 2.924, 17.051], [9.78, 4.0, 20.6], [9.982, 9.69, 20.933], [8.038, 7.374, 24.129], [0.623, 8.11, 15.535], [9.782, 3.414, 24.508], [3.942, 7.981, 17.344], [0.993, 6.119, 15.745], [1.033, 7.376, 24.131], [5.295, 7.046, 16.298], [9.783, 6.223, 24.558], [9.787, 10.036, 23.032], [9.786, 0.971, 24.559], [1.034, 5.903, 22.742], [4.377, 8.824, 20.377], [3.952, 7.063, 19.471], [2.807, 9.898, 20.868], [6.224, 0.621, 18.953], [2.786, 3.417, 24.509], [1.036, 2.122, 24.136], [7.226, 0.286, 17.239], [6.003, 4.717, 16.936], [5.814, 6.176, 13.55], [9.226, 0.948, 17.668], [3.19, 9.286, 16.02], [4.954, 9.393, 18.495], [9.545, 9.158, 14.407], [5.102, 0.51, 15.469], [7.924, 4.503, 18.791], [10.083, 3.04, 14.382], [5.887, 2.227, 20.254], [0.192, 5.99, 13.909], [2.269, 7.833, 12.731], [8.801, 7.765, 20.108], [1.821, 0.778, 17.908], [1.407, 3.841, 18.583], [4.676, 3.883, 14.773]]}, "structure_after_r2SCAN": {"cell_angstrom": [10.5, 10.5, 30.0], "elements": "O Si Si O O Si Si O O Si O O Si O O O O O Si O O O O O O O O O Si O O Si O O O Si Si O O O Si O O O Si O O Si O O Si Si Si O Si O O O O Si O O Si Si Si O Si Si O O O O Hf Hf O Hf Hf O O O Hf Hf O O O O O O O O O O Hf O O O Hf Hf Hf O O O O O O Hf O Hf O O O O O O O O O Hf Hf Hf O O O Hf O O O Hf O O Hf Hf Hf O O Hf O O Hf O O Hf O Hf O Ba Ba Yb O O Yb Ba O Ba O O Ba Ba O O O", "tags": "10001011111010010011000010101010111011110000100001011100011010100010011012111211221212221212222112122111222112121122222121111112121121222211112211111111111111111", "positions_angstrom": [[10.102, 0.095, 10.17], [2.773, 7.508, 6.322], [5.548, 6.995, 7.126], [3.584, 1.217, 8.067], [2.733, 1.383, 10.55], [3.217, 6.475, 8.833], [10.41, 4.801, 10.753], [2.614, 2.31, 13.079], [4.524, 10.047, 10.116], [4.845, 9.608, 11.669], [8.06, 2.49, 9.56], [2.497, 7.604, 7.922], [2.497, 1.034, 12.106], [8.548, 8.969, 6.164], [0.393, 4.509, 6.901], [7.966, 4.198, 12.869], [6.854, 7.806, 7.638], [10.115, 5.268, 9.264], [4.015, 1.025, 9.605], [4.834, 8.103, 12.13], [9.142, 8.653, 8.735], [6.147, 5.694, 6.365], [2.276, 0.732, 5.935], [8.913, 0.657, 7.702], [1.464, 4.483, 10.989], [10.33, 0.14, 5.557], [1.006, 0.429, 12.311], [8.212, 4.478, 7.608], [0.057, 9.723, 11.556], [4.796, 1.503, 5.785], [9.662, 3.429, 11.158], [2.027, 4.667, 6.855], [2.924, 6.58, 10.406], [8.857, 9.909, 12.251], [5.196, 2.053, 10.017], [0.05, 9.358, 9.155], [5.424, 3.641, 9.809], [3.625, -0.102, 12.55], [6.234, -0.231, 12.264], [8.2, 6.683, 13.724], [6.69, 4.342, 7.065], [7.545, 0.778, 5.441], [4.416, 7.71, 6.17], [2.776, 3.269, 6.445], [7.619, 0.23, 11.531], [5.593, 3.934, 8.208], [2.401, 5.958, 5.887], [9.656, 5.201, 7.717], [9.346, 6.672, 7.106], [7.82, 1.769, 12.018], [8.824, 0.057, 6.17], [2.914, 5.137, 11.22], [8.978, 5.437, 13.052], [0.832, 8.657, 10.402], [1.202, 10.078, 6.262], [2.55, 5.073, 8.343], [4.798, 6.534, 8.487], [9.679, 5.933, 11.666], [4.148, 4.338, 10.518], [6.364, 1.635, 6.198], [6.684, 4.098, 10.734], [6.475, 1.238, 7.78], [8.025, 3.151, 11.131], [3.366, 1.736, 6.552], [7.773, 1.135, 8.764], [0.888, 9.844, 7.853], [3.075, 2.917, 14.563], [8.456, 7.984, 7.43], [6.737, 3.186, 5.953], [3.165, 5.41, 12.756], [7.418, 0.041, 9.941], [1.851, 8.677, 5.669], [0.89, 2.226, 20.199], [4.253, 1.232, 23.82], [0.262, 8.604, 12.75], [7.498, 2.5, 20.107], [9.623, 3.759, 18.029], [2.502, 0.084, 24.244], [1.848, 8.091, 18.154], [9.959, -0.515, 15.463], [2.499, 9.15, 22.716], [6.005, 9.148, 22.715], [9.642, 5.088, 16.616], [4.252, 2.485, 22.238], [2.282, 5.7, 16.903], [6.004, 7.776, 24.185], [9.502, 7.775, 24.196], [7.763, 7.737, 22.233], [1.781, 3.75, 15.086], [2.5, 5.337, 24.245], [2.712, 1.375, 19.722], [4.252, -0.239, 22.429], [9.5, 3.895, 22.721], [7.752, 5.013, 22.425], [6.003, 0.084, 24.243], [5.872, 9.001, 20.466], [2.757, 1.61, 17.577], [4.252, 6.483, 23.817], [2.14, 4.961, 18.806], [0.744, 7.737, 22.233], [7.754, 2.487, 22.236], [4.583, 0.811, 17.66], [2.442, 3.843, 20.611], [5.94, 3.807, 20.628], [0.751, -0.236, 22.428], [2.499, 3.896, 22.723], [4.251, 5.01, 22.43], [0.719, 9.331, 19.496], [7.817, 0.824, 19.104], [6.004, 2.525, 24.191], [3.757, 3.464, 18.298], [7.754, -0.236, 22.424], [3.071, 1.606, 15.564], [9.957, 8.842, 17.942], [0.751, 2.486, 22.241], [2.498, 7.776, 24.184], [6.002, 5.335, 24.243], [7.754, 1.231, 23.818], [6.002, 3.897, 22.72], [4.241, 2.707, 20.154], [4.253, 7.736, 22.233], [-0.0, 0.682, 19.506], [0.257, 5.352, 19.084], [0.982, 8.951, 16.5], [9.399, 2.249, 16.766], [9.52, 3.194, 20.333], [9.712, 8.848, 20.63], [7.754, 6.483, 23.816], [0.441, 7.386, 15.182], [9.498, 2.523, 24.194], [3.631, 7.316, 17.087], [0.71, 5.432, 15.56], [0.749, 6.484, 23.817], [5.039, 6.511, 16.036], [9.499, 5.331, 24.245], [9.502, 9.145, 22.718], [9.502, 0.08, 24.246], [0.75, 5.012, 22.429], [4.114, 8.032, 20.111], [3.686, 6.307, 19.171], [2.519, 9.063, 20.585], [5.995, -0.185, 18.726], [2.502, 2.526, 24.196], [0.751, 1.23, 23.823], [7.004, -0.463, 16.998], [5.747, 4.219, 16.771], [5.661, 5.659, 13.215], [9.013, 0.241, 17.401], [2.918, 8.627, 15.732], [4.684, 8.646, 18.256], [9.292, 8.48, 14.107], [5.027, -0.231, 15.29], [7.692, 3.799, 18.562], [10.067, 2.218, 14.09], [5.667, 1.359, 20.052], [-0.253, 4.858, 13.896], [2.501, 7.8, 13.181], [8.592, 6.888, 19.798], [1.45, 0.16, 17.423], [1.162, 3.057, 18.289], [4.546, 3.54, 14.596]]}, "run_times": ["melt and quench of 2 cells with the learned potential PET-MAD, 64 runs (161 atoms): 2,278 to 5,481 s each on 4 vCPUs (AMD EPYC, Intel Xeon).", "r²SCAN relaxation in VASP, 127 runs (161 atoms): 1,347 to 9,140 s each on 16 vCPUs (AMD EPYC, Intel Xeon).", "HSE06 single point in VASP, 4 runs (161 atoms): 1,898 to 2,344 s each on 16 vCPUs (AMD EPYC)."]}